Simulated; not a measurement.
{"formula": "K2CoO3", "space_group": "Cmcm", "property": "magnetic ground state among collinear orders", "method": {"name": "r²SCAN+U (U = 2.3 eV on Co)", "program": "dft", "known_error": "On oxides and halides with a U in our tests, it told rightly whether a magnet has a net moment or is an antiferromagnet in 158 of 184, missed measured ordered moments by 0.3 μB on average, and gave an order to 10 of 11 that really have none. Its competing phases and elements may have used any of our builds. Put on one zero, their energies agreed within 0.13 meV per atom in nine of ten, but about one magnetic run in fifty ended in another state."}, "notes": ["The moments are spins alone, and a site's is that within a sphere whose radius is about 0.4 of its atom's shortest bond.", "A label such as O1 counts that element's sites, in the structure's order.", "In our tests on oxides, the gap in r²SCAN with a U missed measured ones by 0.5 eV on average, and was about as often too wide as too narrow."], "caution": "Some of these results are doubtful; see the notes after them.", "values": {"magnetic_order": "antiferromagnetic", "kind_of_order_is_decided_in_this_method": true, "net_moment_μB_per_formula_unit": 0.0, "site_moments_μB": {"Co": [2.11, -2.11], "O1": [0.48, -0.48]}, "list_of_orders": [{"order": "the ground state's order (spins opposed in all of the Co–Co pairs at 2.85 Å and none at 5.98 Å)", "energy_meV_per_magnetic_atom": -38}, {"order": "spins opposed in all of the Co–Co pairs at 2.85 Å and all at 5.98 Å", "energy_meV_per_magnetic_atom": -37}, {"order": "spins opposed in all of the Co–Co pairs at 2.85 Å and half at 5.98 Å", "energy_meV_per_magnetic_atom": -35}, {"order": "spins opposed in half of the Co–Co pairs at 2.85 Å and half at 5.98 Å", "energy_meV_per_magnetic_atom": -18.6}, {"order": "parallel spins", "energy_meV_per_magnetic_atom": 0}]}, "structure": {"cell": {"a": 9.719, "b": 6.975, "c": 5.293}, "sites": [["K", "8g", 0.1607, 0.1539, 0.25], ["Co", "4c", 0, 0.5765, 0.25], ["O", "4c", 0, 0.8314, 0.25], ["O", "8e", 0.375, 0, 0]], "relaxed_in": "r²SCAN+U (U = 2.3 eV on Co)", "starting_structure": "a calculated one from the Alexandria database"}, "ground_state": {"method": "r²SCAN+U", "program": "dft", "energy_above_hull_meV_per_atom": 33}, "notes_on_the_results": {"notes": ["By their coarse meshes of k-points, the list's energies can be several meV off.", "The crystal lies 33 meV per atom above another structure of this formula, one from Alexandria in space group Cmce.", "Spins are opposed in all of the Co–Co pairs at 2.85 Å. The spins form alternating (001) layers, 2.6 Å apart.", "This is the lowest state found from ten collinear starts. The list's distances and energies, per Co, are from rougher runs with fewer k-points, on the structure relaxed from parallel spins. With the full k-points, and relaxed only where that promised a gain, this state lies 38 meV per Co below parallel spins. Relaxing this order promised next to no gain, so its structure is the one to which the parallel start relaxed. The list leaves out further states, from −18.6 up.", "The electrons with a U may settle in several states, and this is the lowest that a search found in this cell. A run that starts from free atoms' orbitals, with high parallel spins, ends instead in a metal with moments of 2.8 μB. That lies 73 meV per atom above the lowest state that a search of the orbitals finds, with both on a starting guess that a learned potential had relaxed and DFT hadn't."]}}